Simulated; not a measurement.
{"formula": "OsGe2", "space_group": "C2/m", "property": "relaxed structure and ground state", "method": {"name": "vdW-DF-cx", "program": "VASP 6.6.1", "in_general": "The crystal is relaxed with density functional theory in VASP, a plane-wave PAW code, using vdW-DF-cx, a nonlocal van der Waals functional, with spin. DFT starts from a learned potential's guess (PET-MAD or PET-OMat) where that lies near the starting structure, and from the starting structure too where the guess goes far. A few collinear magnetic orders are tried wherever a moment survives, and the relaxation keeps the starting symmetry unless such an order lowers it. All this is at 0 K, for perfectly ordered crystals, without zero-point energy, spin–orbit coupling or a Hubbard U. VASP gives the energies, forces and stresses, and our own optimiser moves the atoms and the cell, with the stress corrected for the finite cutoff."}, "structure": {"cell": {"a": 9.015, "b": 3.098, "c": 7.679, "beta": 119.18}, "sites": [["Os", "4i", 0.1538, 0, 0.2002], ["Ge", "4i", 0.1435, 0, 0.532], ["Ge", "4i", 0.3988, 0, 0.1117]], "relaxed_in": "vdW-DF-cx", "starting_structure": "a calculated one from the Materials Project", "before_relaxation": {"space_group": "C2/m", "cell": {"a": 9.001, "b": 3.114, "c": 7.716, "beta": 119.21}, "sites": [["Os", "4i", 0.1547, 0, 0.2014], ["Ge", "4i", 0.1439, 0, 0.532], ["Ge", "4i", 0.3987, 0, 0.1086]]}}, "values": {"volume_Å3_per_atom": 15.6, "density_g_per_cm3": 11.9, "formation_energy_eV_per_atom": -0.112, "band_gap_eV": 0.0, "magnetic_order": "none"}, "notes_on_the_results": {"notes": ["Relaxed OsGe₂: space group C2/m, 6 atoms in the primitive cell, 15.60 Å³ per atom, 11.90 g/cm³", "Neighbours: Os has 8 Ge at 2.51 to 2.69 Å and 3 Os (1 at 2.97 and 2 at 3.10 Å). Ge1 has 3 Ge (1 at 2.39 and 2 at 2.69 Å) and 3 Os (2 at 2.51 and 1 at 2.59 Å). Ge2 has 5 Os (2 at 2.57, 1 at 2.61 and 2 at 2.69 Å) and 2 Ge at 2.84 Å.", "Formation energy: −0.112 eV per atom, from hcp Os (space group P6_3/mmc) and Ge (space group Fd-3m).", "Magnetism: no moments. No lower state came from starting with parallel spins.", "Band gap (vdW-DF-cx): none, as the valence and conduction bands overlap, by at least 0.20 eV. The density of states at the Fermi level, averaged over about 0.1 eV, is 0.14 per eV per atom."]}, "run_times": {"this_calculation": ["VASP, vdW-DF-cx single point, 4 runs (6 atoms): from 28 s (48 k-points, spin-polarised, light settings) to 2.2 min (525 k-points) on 16 vCPUs, summing to 4.7 min.", "The learned potential PET-OMat, finite-difference Hessian to precondition DFT's relaxation (6 atoms): 10 s on 4 vCPUs (AMD EPYC).", "VASP, vdW-DF-cx relaxation (6 atoms, 240 k-points, 5 steps): 4.0 min on 16 vCPUs (AMD EPYC).", "VASP, vdW-DF-cx single point with band energies (6 atoms, 525 k-points, bands at 1,532 k-points): 8.7 min on 16 vCPUs (AMD EPYC).", "Together these used 4.6 vCPU-hours."]}}